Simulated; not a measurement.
{"formula": "Zr4NbAl3", "space_group": "P4/mmm", "property": "relaxed structure and formation energy", "method": {"name": "r²SCAN", "program": "dft", "known_error": "On alloys and other crystals with few anions or none in our tests, it missed measured formation enthalpies by 0.05 eV per atom and volumes by 1.5% on average. Its competing phases and elements may have used any of our builds. Put on one zero, their energies agreed within 0.13 meV per atom in nine of ten, but about one magnetic run in fifty ended in another state."}, "notes": ["The hull is built from a list of measured and predicted phases of these elements, in the same method. Most of those were relaxed by a learned potential and then loosely by DFT, which in a few left the potential's cell as it was.", "In our tests the cohesive energies of 22 transition metals missed by 0.4 eV per atom on average, and a compound carries its elements' errors in proportion.", "The states at the Fermi level are averaged over about 0.1 eV.", "A label such as Al1 counts that element's sites, in the structure's order.", "The formation energy is relative to ω-Zr (lower in r²SCAN than its usual form), bcc Nb and fcc Al."], "values": {"formation_energy_eV_per_atom": -0.364, "energy_above_hull_meV_per_atom": 84, "cohesive_energy_eV_per_atom": 5.36, "band_gap_eV": 0.0, "states_at_fermi_level_per_eV_per_atom": 0.39, "unenhanced_sommerfeld_coefficient_mJ_per_K2_per_mol_of_atoms": 0.93, "density_g_per_cm3": 5.72, "volume_Å3_per_atom": 19.56, "magnetic_order": "none", "dimensions_of_bonding": 3, "is_polar": false, "nearest_neighbours_Å": {"Zr–Al": 2.94, "Zr–Nb": 2.94}, "neighbours": {"Zr": "2 Nb at 2.94 Å, 6 Al (2 at 2.94 and 4 at 2.97 Å) and 6 Zr (4 at 3.22, 1 at 3.71 and 1 at 3.81 Å)", "Nb": "8 Zr at 2.94 Å and 4 Al at 3.22 Å [cuboctahedron]", "Al1": "8 Zr at 2.97 Å and 4 Al at 3.22 Å [cuboctahedron]", "Al2": "8 Zr at 2.94 Å and 4 Nb at 3.22 Å [cuboctahedron]", "Al3": "8 Zr at 2.97 Å and 4 Al at 3.22 Å [cuboctahedron]"}, "lowest_mixture_of_other_formulas": [{"formula": "Zr4Al3", "space_group": "P6/mmm", "share_of_atoms": 0.875, "formation_energy_eV_per_atom": -0.512, "structure_is_from": "the Materials Project"}, {"formula": "Nb", "share_of_atoms": 0.125}], "energy_above_that_mixture_meV_per_atom": 84}, "structure": {"cell": {"a": 4.56, "c": 7.527}, "sites": [["Zr", "4i", 0, 0.5, 0.2467], ["Nb", "1a", 0, 0, 0], ["Al", "1b", 0, 0, 0.5], ["Al", "1c", 0.5, 0.5, 0], ["Al", "1d", 0.5, 0.5, 0.5]], "relaxed_in": "r²SCAN", "before_relaxation": {"source": "a calculated one from the Alexandria database", "space_group": "P4/mmm", "cell": {"a": 4.558, "c": 7.578}, "sites": [["Zr", "4i", 0, 0.5, 0.2471], ["Nb", "1a", 0, 0, 0], ["Al", "1b", 0, 0, 0.5], ["Al", "1c", 0.5, 0.5, 0], ["Al", "1d", 0.5, 0.5, 0.5]]}}, "notes_on_the_results": {"notes": ["DFT reaches this structure both by itself and after a learned potential has taken the relaxation's first steps. No distortion of lower symmetry was looked for, except any that an order of spins or orbitals brings, so the crystal may be unstable against one.", "Another structure of this formula, one built by analogy with a form of Zr₄NbGa₃, in space group I4/mcm, lies 64 meV per atom below the crystal. That structure has a formation energy of −0.429 eV per atom and 20.0 Å³ per atom, and is listed with 16 atoms in its primitive cell. On its own mesh of k-points, that structure's gap is zero in r²SCAN.", "No lower state came from starting with parallel or opposed spins."]}, "run_times": {"relaxation_and_ground_state": ["The learned potential PET-MAD, first guess at the structure, which DFT may not use (8 atoms): 13 s on 4 vCPUs (AMD EPYC).", "r²SCAN single point, 11 runs: from 6 s (8 atoms, 192 k-points, light settings) to 30 s (16 atoms, 128 k-points, spin-polarised, light settings) on 4 vCPUs (Intel Xeon), summing to 2.6 min.", "r²SCAN single point (16 atoms, 96 k-points, spin-polarised, light settings): 11 s on 16 vCPUs (Intel Xeon).", "r²SCAN relaxation, 3 runs (8 atoms): from 10 s (100 k-points, 5 steps) to 25 s (294 k-points, 9 steps) on 4 vCPUs (Intel Xeon), summing to 50 s.", "r²SCAN single point with band energies (8 atoms, 294 k-points, bands at 129 k-points): 12 s on 4 vCPUs (Intel Xeon).", "Together these used 18 vCPU-minutes."]}}